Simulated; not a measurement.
{"formula": "InSb", "space_group": "P6_3mc", "property": "point defect", "of": {"defect": "Sn on Sb's site"}, "method": {"name": "r²SCAN+rVV10 supercell at one k-point, searched from several starting structures in PBEsol, corrected for its size, and set against HSE06's band edges", "program": "VASP 6.6.1, with our DFT code for the band edges and the permittivity, and pydefect 0.10.1 for the correction", "known_error": "Twenty-four acceptors' levels were 0.26 eV from measured ones on average, and mostly too deep; formation energies were 0.5 eV off for Schottky and Frenkel pairs, nearly all in halides, and a like calculation of neutral oxygen vacancies was 0.8 eV off."}, "notes": ["Only the nearest neighbours are listed, so longer bonds may be left out.", "The remaining notes are on the crystal's structure and ground state.", "A real form can lie above another if it is made at high pressure or temperature. DFT can also misrank two forms, as r²SCAN puts rutile above anatase, and hcp Co above bcc.", "With spin–orbit coupling a gap in r²SCAN+rVV10 is usually too narrow, so it needn't be nearer the real one than the gap without."], "caution": "Some of these results are doubtful; see the notes after them.", "values": {"host_band_gap_eV": 0.37, "stable_charges": [0, -1], "transition_levels": [{"charges": "0/-1", "above_valence_band_eV": 0.03, "below_conduction_band_eV": 0.34, "kind": "shallow acceptor"}], "formation_energy_with_fermi_level_at_valence_band_top_eV": {"0": 0.55, "-1": 0.57}, "formation_energy_with_fermi_level_in_mid_gap_eV": 0.39, "growth_for_these_energies": {"favours_the_defect": "most", "chemical_potentials_from_elements_at_0_K_eV": {"Sn": 0.0, "Sb": -0.39}, "in_equilibrium_with": ["elemental In", "elemental Sn"]}}, "structure": {"cell": {"a": 4.597, "c": 7.575}, "sites": [["In", "2b", "1/3", "2/3", 0], ["Sb", "2b", "1/3", "2/3", 0.3737]], "relaxed_in": "r²SCAN+rVV10", "starting_structure": "a calculated one from the Materials Project"}, "ground_state": {"method": "r²SCAN+rVV10", "program": "our DFT code", "energy_above_hull_meV_per_atom": 9, "magnetic_order": "none"}, "notes_on_the_results": {"notes": ["Charges from +1 to −1 were calculated, in a supercell of 48 atoms whose images lie 11.9 Å apart. There, at one mean-value k-point, away from Γ, VASP relaxed six defect structures with PBEsol, and then, with r²SCAN+rVV10, the best at each charge that the defect held. A relaxation stops, often at its first step in the second functional, once it is predicted to gain under 4 meV more in the first or 8 meV in the second, and that gain is counted. One that runs out of steps may have up to 50 meV left. The size correction (after Kumagai and Oba) uses a static permittivity of 14.0 to 15.3 by axis, from our DFT code's perturbation theory with r²SCAN. That functional gives this crystal a direct gap of only 0.14 eV, so the permittivity is a rough one, from a coarse k-mesh that avoids the points of high symmetry.", "Aligned by the mean electrostatic potential, HSE06's valence-band top lies 0.12 eV below r²SCAN+rVV10's, and its conduction-band bottom 0.11 eV above r²SCAN+rVV10's, whose gap is 0.13 eV with the supercell's settings. Spin–orbit coupling is left out, and may narrow that gap by up to a few tenths of an eV. Unless it is said below, a deep level stays put while those edges move, so its depth changes by that edge's shift.", "The level (0/−1) is shallow: no deeper state of its hole was found by a search that began in PBEsol, and a hydrogen-like model with a calculated band mass of 0.44 free-electron masses binds it by roughly 0.029 eV.", "At a charge of −1, it has 4 In at 2.76 Å, where Sb had 4 In at 2.82 Å.", "The remaining notes are on the crystal's structure and ground state.", "The crystal lies 9 meV per atom above another structure of this formula, a measured one (COD 9008853) in space group F-43m.", "In r²SCAN+rVV10, a gap as narrow as this crystal's is often half the real one, or less."]}, "run_times": {"this_property": ["Our DFT code, r²SCAN single point, 2 runs (4 atoms): 12 s (75 k-points) and 14 s (320 k-points) on 4 vCPUs (Intel Xeon).", "Our DFT code, r²SCAN single point with band energies, 3 runs (4 atoms, 196 k-points): from 5 s (bands at 4 k-points) to 25 s (bands at 90 k-points) on 4 vCPUs, summing to 43 s.", "Our DFT code, HSE06 single point (4 atoms, 144 k-points): 15 s on 16 vCPUs (AMD EPYC).", "Our DFT code, HSE06 single point with band energies, 2 runs (4 atoms, 144 k-points, bands at 3 k-points): 29 to 39 s each on 16 vCPUs.", "Our DFT code, r²SCAN DFPT permittivity and Born charges with their ground state (4 atoms, 75 k-points): 98 s on 4 vCPUs (AMD EPYC).", "Our DFT code, r²SCAN DFPT Γ-point phonons with their ground state (4 atoms, 75 k-points): 3.7 min on 4 vCPUs (AMD EPYC).", "pydefect, finite-size charge corrections, 5 runs: 2 s each on 4 vCPUs (AMD EPYC), summing to 10 s.", "Its runs, timed or not, include those on the perfect crystal, and any on an element, but not those behind its hull of competing phases."]}}